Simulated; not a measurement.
{"formula": "Au5Zn8", "space_group": "I-43m", "property": "surface energy and work function", "of": {"face": "(2 1 1)", "terminations": ["AuZn, with 2 Zn at 0.81 Å and Au2Zn2 at 1.32 Å beneath it as cut", "AuZn, with 2 Zn at 0.96 Å, 2 Zn at 1.07 Å and 2 Zn at 1.45 Å beneath it as cut"]}, "method": {"name": "r²SCAN on a slab", "program": "dft"}, "notes": ["The cut isn't flat, but goes round some atoms.", "The cut breaks 33.0 Au–Zn (2.61 to 3.29 Å), 17.0 Zn–Zn (2.74 to 2.86 Å) and 5.7 Au–Au (2.91 Å) bonds per nm², for the two new faces together.", "The slab's two sides differ, so its energy and stress are their means, and any pair of numbers is in the order of the terminations.", "The slab is bare and stoichiometric. A learned potential (PET-OMat) chose its cut and starting positions, from which r²SCAN relaxed it, with its middle held.", "The values leave out spin–orbit coupling."], "caution": "Some of these results are doubtful; see the notes after them.", "values": {"mean_surface_energy_J_per_m2": null, "work_function_eV": null}, "structure": {"cell": {"a": 9.304}, "sites": [["Au", "8c", 0.1894, 0.1894, 0.1894], ["Au", "12e", 0.3517, 0, 0], ["Zn", "8c", 0.3936, 0.3936, 0.3936], ["Zn", "24g", 0.1836, 0.1836, 0.4735]], "relaxed_in": "r²SCAN", "starting_structure": "a measured one from the Crystallography Open Database", "slab": {"atoms": 78, "thickness_A": 11.4, "surface_cell": {"a": 8.06, "b": 13.16, "gamma": 90.0}}}, "ground_state": {"method": "r²SCAN", "program": "dft", "energy_above_hull_meV_per_atom": 26, "magnetic_order": "none"}, "notes_on_the_results": {"notes": ["More than 3.5 Å below the face, neighbouring atoms move 0.7 Å against each other as the slab relaxes, so it may no longer be a piece of this crystal. So its figures are unreliable, and none is given as a value."], "on_the_method": {"known_error": "None applies, since it gives no value."}}, "run_times": {"this_property": ["The learned potential PET-OMat, first guess at the structure, which DFT may not use (26 atoms): 12 s on 4 vCPUs (AMD EPYC).", "The learned potential PET-OMat, screening and relaxations of candidate slabs, 5 runs: from 2.3 min (at most 112 atoms, 1 face) to 9.1 min (at most 112 atoms, 5 faces) on 16 vCPUs, summing to 29 min.", "r²SCAN relaxation in a fixed cell, 8 runs (cell with vacuum): from 61 s (52 atoms, 25 k-points, 5 steps) to 4.0 min (78 atoms, 15 k-points, 10 steps) on 16 vCPUs (AMD EPYC), summing to 19 min.", "r²SCAN single point, 11 runs: from 72 s (52 atoms, 49 k-points, cell with vacuum) to 6.0 min (78 atoms, 36 k-points, cell with vacuum) on 16 vCPUs, summing to 34 min.", "Together these used 22 vCPU-hours.", "These runs were for 8 cuts of its faces together."]}}